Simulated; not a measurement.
{"formula": "C8H2Cl5N", "space_group": "P2_1/m", "property": "Bader charges", "method": {"name": "r²SCAN+rVV10, with Bader's analysis of the density", "program": "our DFT code", "known_error": "In our tests on over 100 crystals, our DFT code's and VASP's mean charges of an element differed by 0.01 e in the median, and by about 0.3 e at most, in perchlorates, where our DFT code's match a calculation with all the electrons."}, "notes": ["Sites are numbered by element in the order of the structure's list, and are given only where an element's atoms differ by 0.05 e or more.", "A Bader charge is not an oxidation state: in a salt it's usually smaller, and in an alloy it also counts how the atoms share the space.", "Our own script averages the atoms' charges, and gives any maximum of the density on a bond between two like atoms of a non-metal or metalloid to those atoms.", "The remaining notes are on the crystal's structure and ground state.", "In a crystal of molecules, the gap in r²SCAN+rVV10 was typically 35 to 45% narrower than by G₀W₀ in our tests."], "structure": {"cell": {"a": 7.804, "b": 6.886, "c": 9.377, "beta": 98.2}, "sites": [["C", "2e", 0.0323, 0.25, 0.006], ["C", "2e", 0.0757, 0.25, 0.155], ["C", "2e", 0.6631, 0.25, 0.295], ["C", "2e", 0.7235, 0.25, 0.0246], ["C", "2e", 0.7683, 0.25, 0.1721], ["C", "2e", 0.8583, 0.25, 0.9412], ["C", "2e", 0.9358, 0.25, 0.3901], ["C", "2e", 0.9405, 0.25, 0.2353], ["H", "2e", 0.2097, 0.25, 0.2046], ["H", "2e", 0.5901, 0.25, 0.9731], ["N", "2e", 0.784, 0.25, 0.4277], ["Cl", "2e", 0.121, 0.25, 0.51], ["Cl", "2e", 0.1963, 0.25, 0.9013], ["Cl", "2e", 0.8109, 0.25, 0.7565], ["Cl", "4f", 0.4724, 0.539, 0.7088]], "relaxed_in": "r²SCAN+rVV10", "starting_structure": "a measured one from the Crystallography Open Database"}, "values": {"mean_charges_e": {"C": 0.22, "H": 0.12, "N": -1.1, "Cl": -0.18}, "charges_of_unlike_sites_e": {"C1": 0.1, "C2": 0.05, "C3": 0.59, "C4": 0.06, "C5": 0.01, "C6": 0.1, "C7": 0.86, "C8": 0.01, "Cl1": -0.15, "Cl2": -0.21, "Cl3": -0.17, "Cl4": -0.2}, "mean_basin_volumes_Å3": {"C": 8.9, "H": 6.4, "N": 15.6, "Cl": 29.5}}, "ground_state": {"method": "r²SCAN+rVV10", "program": "our DFT code", "energy_above_hull_meV_per_atom": 194, "magnetic_order": "none"}, "notes_on_the_results": {"notes": ["The remaining notes are on the crystal's structure and ground state.", "Its volume ends 6% smaller than in the measured structure from which it began. The calculation leaves out thermal and zero-point expansion."]}, "run_times": {"this_property": ["Our DFT code, r²SCAN+rVV10 single point with Bader charges (32 atoms, 80 k-points): 21 s on 16 vCPUs (AMD EPYC)."]}}